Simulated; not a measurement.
{"title": "On YF₃(010), Sn(acac)₂ hands one acac to one Y atom, and leaves with one of the surface's halogen atoms", "sort": "barrier of a ligand exchange", "process": "A model of a step in thermal atomic layer etching. Materials and reagents are varied systematically, so this pair needn't be a known or workable etch.", "equation": "F* + Sn(acac)₂ → acac* + SnF(acac)", "notation": "A star marks what is bound to the surface. Each gas is the one written molecule, though some would condense or form dimers, as those of Al and Ga do strongly. acac is acetylacetonate.", "surface": "YF₃(010). The reacting atom is one of the top Y atoms, chosen for its low coordination. It starts with 8 F as neighbours, of which no F is terminal. Only paths that hand the ligand to that atom were searched.", "series": [{"series": "On fluorides and fluorinated surfaces, Sn(acac)₂ hands one acac to a metal atom, and leaves with one of the surface's halogen atoms", "what_changes": "the surface", "here": "YF₃(010)"}, {"series": "On YF₃(010), a reagent hands one acac to one Y atom, and leaves with one of the surface's halogen atoms", "what_changes": "the reagent", "here": "Sn(acac)₂"}], "method": {"slab": "The slab was cut from the crystal, at r²SCAN+rVV10's lattice, as a stoichiometric and nonpolar one whose ending the learned potential PET-MAD chose. Both its sides were relaxed in r²SCAN+rVV10 before its lowest atoms were held. For this record DFT relaxed all but the 36 held atoms of the slab's 144 (Y₃₆F₁₀₈), in a periodic cell of 13.02 by 13.46 Å at 71° (1.66 nm²) that is 30 Å high.", "dft": "Plane-wave PAW DFT, with a cutoff of 570 eV (around which the plane waves fade out), the Γ point alone, Gaussian smearing of 0.02 eV and a dipole correction. Each gas is one molecule in a box, at the same cutoff. Structures were converged on r²SCAN+rVV10's own forces, to 0.03 eV/Å unless a doubt says otherwise, by our optimiser, in which a learned potential only chooses the next point. Each energy is then a single point with a search for lower electronic states, magnetic ones included. The values in HSE06-D3(BJ), rev-vdW-DF2, RPBE and ωB97M-V are such single points on r²SCAN+rVV10's structures, and not those methods' own minima or saddles. RPBE has no dispersion term, so can put a state that dispersion binds, as it does a large adsorbed molecule, far too high.", "search": "Paths were searched with the potential PET-MAD (PET-MAD-S 1.6, learned from r²SCAN without spin), with D3(BJ) added. From 64 choices of reacting atoms it relaxed 336 poses with the bonds half made, tried to climb from 66 of them to saddles, and drove the bonds from 30 other starts, and found 14 paths, repeats included. The choices were of these sorts: Sn goes to a bridging F of the same Y atom; Sn goes to a bridging F that isn't bonded to that Y atom. 5 of the lowest paths were then tried in the DFT run that was kept. The record gives one that runs downhill from the gas if there is one, and otherwise the lowest, preferring those without side reactions. Each saddle has a negative curvature in DFT, and was followed down on both sides. A lower path, or another reaction altogether, may exist. Any barrier between the gas and the path's start wasn't searched for in DFT. Where a path's products lie above its saddle, it was ranked mostly by their energy in the potential. The potential also searched for deeper bound states, from about 30 starts in which the ligand had already passed.", "zero_point_terms": "They are harmonic, from the vibrations of 11 atoms at and around the reacting bonds, with all the others held. None is given for a value whose free molecule isn't wholly among those atoms.", "warnings": "The optimiser's points go through the program's interface for dynamics, which can warn of a trajectory's energy whenever the search jumps to an unrelated structure. A real change of electronic state at a given structure shows against its single point, and is then listed as a doubt."}, "known_errors": ["This sort missed our check against the temperatures at which chlorosilanes begin to exchange Cl for F on fluoride powders, which tests only an order. Over 14 cases, the path's highest point over the free reagent in r²SCAN+rVV10 put 16 of 22 like pairs (73%) in the measured order, where the mark was 75% and chance gives 50%. No other reagent or sort of surface was tested. Si(CH₃)₄, which doesn't react, lay above SiCl₄ on 5 of the 5 fluorides that have both values, where the mark was 5 of 6. No single step's measured barrier was found.", "A search with twice the effort and another seed led DFT to a highest saddle or a product over 0.1 eV lower in 8 of 28 repeated cases (by up to 1.19 eV), and to another sort of outcome in 3. On bare oxides alone, it found a lower one in 4 of 7. A finer k-mesh changed 14 cases' energies by 0.003 eV on average (0.4% of their mean size), and by at most 0.01.", "Molecules and crystals passed our check of the changes between like cases, against measured or tabulated enthalpies, which include the vibrations that these energies lack. r²SCAN+rVV10's mean errors, with their shares of the enthalpies' mean size, were 0.17 eV (5%) for 19 sublimations of halides, 0.10 eV (9%) for 13 gaseous dimers and adducts, 0.31 eV (33%) for 9 gas reactions that each exchange two to four F for Cl (half of it from InF₃ alone) and 0.33 eV (35%) for 4 reactions that form gaseous acetylacetonates. In the first two groups its values mostly lie above the enthalpies. On r²SCAN+rVV10's structures the four shares were 4, 8, 50 and 52% in HSE06-D3(BJ); 11, 10, 39 and 46% in rev-vdW-DF2; 43, 42, 41 and 53% in RPBE; 4, 5, 35 and 24% in ωB97M-V.", "Energies are electronic ones, extrapolated to no smearing, with no zero-point, thermal or entropy terms and no spin–orbit coupling. They hold for this slab and coverage, and the slab's size wasn't varied for this case."], "doubts": ["Some of these results are doubtful; see the notes after them."], "reacting_bonds": {"site_and_mechanism": "Sn goes to a bridging F that isn't bonded to that Y atom", "bonds_to_form": ["O146–Y27", "Sn145–F127"], "bonds_to_break": ["Sn145–O146", "Sn145–O152"], "bonds_free_to_break_or_stay": ["F127–Y25", "F127–Y35"]}, "outcome": "Two saddles were found on the path. This path's largest rise is from the path's end to the products apart. Off this path, a larger rise is the leaving molecule's desorption (with any later settling of the surface), after the exchange, from the most strongly bound state that a separate search found.", "values": [{"quantity": "barrier", "definition": "The energy of saddle 2 less that of intermediate 1. It's the path's largest rise from a minimum to a later saddle.", "eV": {"r²SCAN+rVV10": 0.43, "HSE06-D3(BJ)": 0.43, "rev-vdW-DF2": 0.38, "RPBE": 0.36, "ωB97M-V": 0.5}, "agreement": "The slab's 4 methods with dispersion span 0.12 eV, or 28% of r²SCAN+rVV10's value.", "zero_point_term_to_add_eV": {"r²SCAN+rVV10": -0.01}}, {"quantity": "saddle's energy from the gas", "definition": "The energy of saddle 2 less that of the reactants apart. It's negative where the saddle lies below the gas's level.", "eV": {"r²SCAN+rVV10": -1.03, "HSE06-D3(BJ)": -1.02, "rev-vdW-DF2": -0.77, "RPBE": 1.11, "ωB97M-V": -1.03}, "agreement": "The slab's 4 methods with dispersion agree on the sign, and span 0.26 eV, or 25% of r²SCAN+rVV10's value. RPBE, without dispersion, has the opposite sign to r²SCAN+rVV10."}, {"quantity": "reverse barrier", "definition": "The energy of saddle 2 less that of the path's end. It's the largest such rise on the way back from the path's end.", "eV": {"r²SCAN+rVV10": 0.48, "HSE06-D3(BJ)": 0.49, "rev-vdW-DF2": 0.38, "RPBE": 0.47, "ωB97M-V": 0.46}, "agreement": "The slab's 4 methods with dispersion span 0.11 eV, or 23% of r²SCAN+rVV10's value.", "zero_point_term_to_add_eV": {"r²SCAN+rVV10": -0.02}}, {"quantity": "largest rise", "definition": "Each method's own largest rise from one state to a later one, between the reactants and the products, among the path's states that it calculated. In r²SCAN+rVV10 it's from the path's end to the products apart.", "eV": {"r²SCAN+rVV10": 1.39, "HSE06-D3(BJ)": 1.3, "rev-vdW-DF2": 1.11, "RPBE": 1.11, "ωB97M-V": 1.37}, "agreement": "The slab's 4 methods with dispersion span 0.28 eV, or 20% of r²SCAN+rVV10's value."}, {"quantity": "adsorption energy", "definition": "The energy of the path's start less that of the reactants apart. It's negative where the gas binds, before it reacts. Only places near the reacting sites were searched.", "eV": {"r²SCAN+rVV10": -1.17, "HSE06-D3(BJ)": -1.2, "rev-vdW-DF2": -0.9, "RPBE": 0.81, "ωB97M-V": -1.23}, "agreement": "The slab's 4 methods with dispersion agree on the sign, and span 0.33 eV, or 28% of r²SCAN+rVV10's value. RPBE, without dispersion, has the opposite sign to r²SCAN+rVV10."}, {"quantity": "reaction energy", "definition": "The energy of the products apart less that of the reactants apart. It's negative where the step releases energy. The surface after was relaxed from this path's end, and may not be in its lowest form.", "eV": {"r²SCAN+rVV10": -0.11, "HSE06-D3(BJ)": -0.21, "rev-vdW-DF2": -0.04, "RPBE": 0.38, "ωB97M-V": -0.16}, "agreement": "The slab's 4 methods with dispersion agree on the sign, and span 0.17 eV, or 155% of r²SCAN+rVV10's value. RPBE, without dispersion, has the opposite sign to r²SCAN+rVV10."}, {"quantity": "reaction energy before anything leaves", "definition": "The energy of the path's end less that of the reactants apart.", "eV": {"r²SCAN+rVV10": -1.5, "HSE06-D3(BJ)": -1.51, "rev-vdW-DF2": -1.15, "RPBE": 0.64, "ωB97M-V": -1.49}, "agreement": "The slab's 4 methods with dispersion agree on the sign, and span 0.36 eV, or 24% of r²SCAN+rVV10's value. RPBE, without dispersion, has the opposite sign to r²SCAN+rVV10."}, {"quantity": "desorption energy of what leaves", "definition": "The energy of the products apart less that of the path's end. It includes the surface's relaxation afterwards, and no barrier to it was searched for.", "eV": {"r²SCAN+rVV10": 1.39, "HSE06-D3(BJ)": 1.3, "rev-vdW-DF2": 1.11, "RPBE": -0.26, "ωB97M-V": 1.33}, "agreement": "The slab's 4 methods with dispersion agree on the sign, and span 0.28 eV, or 20% of r²SCAN+rVV10's value. RPBE, without dispersion, has the opposite sign to r²SCAN+rVV10."}, {"quantity": "reaction energy once the surface has settled", "definition": "The same equation's energy, with the surface after in the lowest form that a separate search found for the ligand on that atom. It was relaxed by DFT, at a cutoff of 570 eV throughout, and no path to it was calculated. This record's doubts don't cover that form.", "eV": {"r²SCAN+rVV10": -0.31, "rev-vdW-DF2": -0.24, "RPBE": 0.18, "HSE06-D3(BJ)": -0.39, "ωB97M-V": -0.33}, "agreement": "The slab's 4 methods with dispersion agree on the sign, and span 0.15 eV, or 48% of r²SCAN+rVV10's value. RPBE, without dispersion, has the opposite sign to r²SCAN+rVV10."}, {"quantity": "energy of the deepest bound state that a separate search found", "definition": "From the reactants apart. The potential proposed it, and DFT relaxed it. The way into it wasn't calculated. In it the exchange is done, and the molecule that is to leave is still adsorbed. It has the bonds Y8–F124 2.25, Y11–O160 2.32, Y27–O160 2.46, Y27–O166 2.22, F121–Sn145 2.41, F124–Sn145 2.07, Sn145–O146 2.12 and Sn145–O152 2.16 Å.", "eV": {"r²SCAN+rVV10": -1.8, "HSE06-D3(BJ)": -1.84, "rev-vdW-DF2": -1.46, "RPBE": 0.21, "ωB97M-V": -1.82}, "agreement": "The slab's 4 methods with dispersion agree on the sign, and span 0.38 eV, or 21% of r²SCAN+rVV10's value. RPBE, without dispersion, has the opposite sign to r²SCAN+rVV10."}, {"quantity": "rise from that state", "definition": "The energy of the leaving gas and the surface that this state leaves (which is lower than the surface after the step), less that state's. It is the leaving molecule's desorption (with any later settling of the surface), after the exchange, from the most strongly bound state that a separate search found. It matters only if the molecule reaches that state. The other values count from the path's own states.", "eV": {"r²SCAN+rVV10": 1.54, "HSE06-D3(BJ)": 1.49, "rev-vdW-DF2": 1.26, "RPBE": 0.0, "ωB97M-V": 1.55}, "agreement": "The slab's 4 methods with dispersion span 0.29 eV, or 19% of r²SCAN+rVV10's value."}], "rate_constants": {"about": "log₁₀ of rates in s⁻¹ over one saddle at one site, by harmonic transition-state theory. Each takes its method's energies, and r²SCAN+rVV10's quantum vibrations of the atoms that the zero-point terms cover, with those under 50 cm⁻¹ raised to that. The spread is that of the methods with dispersion. It isn't the whole error, since tunnelling, other paths, anharmonic motion and the other atoms' entropy are left out. None is given where a barrier is too low for the theory, or from a molecule that the method binds by under 3kT. They haven't been checked against measurements, and aren't rates of growth or etching.", "tables": [{"of": "From intermediate 1 over saddle 2. The products lie above this saddle, so the whole step can be far slower.", "rates": [{"celsius": 150, "log10_per_second": {"r²SCAN+rVV10": 7.4, "HSE06-D3(BJ)": 7.5, "rev-vdW-DF2": 8.1, "RPBE": null, "ωB97M-V": 6.7}, "spread_in_decades": 1.4}, {"celsius": 250, "log10_per_second": {"r²SCAN+rVV10": 8.4, "HSE06-D3(BJ)": 8.4, "rev-vdW-DF2": 8.9, "RPBE": null, "ωB97M-V": 7.8}, "spread_in_decades": 1.1}, {"celsius": 350, "log10_per_second": {"r²SCAN+rVV10": 9.1, "HSE06-D3(BJ)": 9.1, "rev-vdW-DF2": 9.5, "RPBE": null, "ωB97M-V": 8.6}, "spread_in_decades": 0.9}]}, {"of": "Backwards from the path's end over saddle 2. The molecule can desorb instead, so this doesn't rank gases by how readily they react.", "rates": [{"celsius": 150, "log10_per_second": {"r²SCAN+rVV10": 7.0, "HSE06-D3(BJ)": 6.9, "rev-vdW-DF2": 8.1, "RPBE": null, "ωB97M-V": 7.3}, "spread_in_decades": 1.2}, {"celsius": 250, "log10_per_second": {"r²SCAN+rVV10": 8.1, "HSE06-D3(BJ)": 8.0, "rev-vdW-DF2": 9.0, "RPBE": null, "ωB97M-V": 8.3}, "spread_in_decades": 1.0}, {"celsius": 350, "log10_per_second": {"r²SCAN+rVV10": 8.8, "HSE06-D3(BJ)": 8.7, "rev-vdW-DF2": 9.6, "RPBE": null, "ωB97M-V": 9.0}, "spread_in_decades": 0.9}]}]}, "notes": ["Where two minima follow each other on the path, the saddle between them wasn't located. They can differ in conformation or in bonding.", "The potential also found a route to the products apart with no saddle, whose top it puts at -0.2 eV, so the gas may be able to leave without crossing this one."], "states": {"about": "All of these are r²SCAN+rVV10's, unless a key names another method. An atom's number is its place in the cell, and a bonded neighbour is any atom within about 1.3 times the sum of the covalent radii, which at a saddle can be a mere contact. Energies count from the surface before the step, with any arriving gas far away. An imaginary wavenumber is from DFT's curvature along a direction that the optimiser's model gave, so its size is a lower limit. Stiff vibrations are the harmonic ones above 1300 cm⁻¹, of the atoms around the reacting bonds alone. A slab's gap and edges are those of the whole thin slab at its k-points, surface states and underside included, so they aren't the material's own. Where a molecule has no bound empty level, its LUMO is a state of its box. The dipole is the whole cell's, and is positive where its positive end is on top.", "in_order": [{"state": "the surface before the step", "is": "a minimum", "lengths_Å": {"F127–Y25": 2.22, "F127–Y35": 2.22}, "bonded_neighbours_Å": {"Y25": "8 F at 2.22 to 2.46", "Y27": "8 F at 2.22 to 2.46", "Y35": "8 F at 2.22 to 2.46", "F127": "Y35 2.22, Y25 2.22"}, "bader_charges_e": {"Y25": 2.42, "Y27": 2.43, "Y35": 2.42, "F127": -0.8}, "gap_eV": {"r²SCAN+rVV10": 7.86, "HSE06-D3(BJ)": 9.2}, "band_edges_from_the_vacuum_eV": {"r²SCAN+rVV10": {"highest_filled": -9.48, "lowest_empty": -1.62}, "HSE06-D3(BJ)": {"highest_filled": -10.58, "lowest_empty": -1.39}}, "dipole_e_Å": 0.01}, {"state": "the arriving gas", "is": "a molecule of SnC₁₀H₁₄O₄", "lengths_Å": {"Sn145–O146": 2.26, "Sn145–O152": 2.15}, "stiff_vibrations_per_cm": [1402, 1562], "bonded_neighbours_Å": {"Sn145": "O152 2.15, O166 2.15, O146 2.26, O160 2.26", "O146": "C147 1.26, Sn145 2.26", "O152": "C150 1.28, Sn145 2.15"}, "bader_charges_e": {"Sn145": 1.45, "O146": -1.24, "O152": -1.25}, "homo_lumo_gap_eV": {"r²SCAN+rVV10": 3.75, "HSE06-D3(BJ)": 4.62}}, {"state": "the path's start", "is": "a minimum", "energy_eV": -1.17, "lengths_Å": {"O146–Y27": 2.47, "Sn145–F127": 2.6, "Sn145–O146": 2.2, "Sn145–O152": 2.29, "F127–Y25": 2.22, "F127–Y35": 2.26}, "stiff_vibrations_per_cm": [1321, 1555], "bonded_neighbours_Å": {"Y25": "8 F at 2.22 to 2.49", "Y27": "8 F at 2.26 to 2.46, O146 2.47", "Y35": "8 F at 2.22 to 2.51, Sn145 3.70", "F127": "Y25 2.22, Y35 2.26", "Sn145": "O160 2.13, O146 2.20, O152 2.29, O166 2.57, Y35 3.70", "O146": "C147 1.32, Sn145 2.20, Y27 2.47", "O152": "C150 1.26, Sn145 2.29"}, "bader_charges_e": {"Y25": 2.43, "Y27": 2.43, "Y35": 2.42, "F127": -0.82, "Sn145": 1.51, "O146": -1.28, "O152": -1.23, "sum over the atoms from the gas": 0.1}, "gap_eV": {"r²SCAN+rVV10": 3.35, "HSE06-D3(BJ)": 4.21}, "dipole_e_Å": 0.85, "other_bonds_since_the_reactants": "Y8–O166 and Y35–Sn145 formed"}, {"state": "saddle 1", "is": "a saddle", "energy_eV": -1.08, "lengths_Å": {"O146–Y27": 2.46, "Sn145–F127": 2.52, "Sn145–O146": 2.21, "Sn145–O152": 2.56, "F127–Y25": 2.23, "F127–Y35": 2.19}, "angles_deg": {"Sn145–O146–Y27": 126, "O146–Sn145–F127": 78, "O152–Sn145–F127": 61, "Y25–F127–Sn145": 142, "Y35–F127–Sn145": 109}, "imaginary_wavenumber_per_cm": 64, "stiff_vibrations_per_cm": [1315, 1565], "bonded_neighbours_Å": {"Y25": "8 F at 2.22 to 2.52", "Y27": "8 F at 2.27 to 2.47, O146 2.46", "Y35": "8 F at 2.19 to 2.59", "F127": "Y35 2.19, Y25 2.23, Sn145 2.52", "Sn145": "O160 2.16, O146 2.21, O166 2.29, O152 2.56, F127 2.52", "O146": "C147 1.32, Sn145 2.21, Y27 2.46", "O152": "C150 1.25, Sn145 2.56"}, "bader_charges_e": {"Y25": 2.44, "Y27": 2.43, "Y35": 2.42, "F127": -0.81, "Sn145": 1.5, "O146": -1.27, "O152": -1.24}, "gap_eV": {"r²SCAN+rVV10": 3.43, "HSE06-D3(BJ)": 4.29}, "dipole_e_Å": 0.84}, {"state": "intermediate 1", "is": "a minimum", "energy_eV": -1.46, "lengths_Å": {"O146–Y27": 2.47, "Sn145–F127": 2.59, "Sn145–O146": 2.2, "Sn145–O152": 3.77, "F127–Y25": 2.31, "F127–Y35": 2.15}, "stiff_vibrations_per_cm": [1323, 1629], "bonded_neighbours_Å": {"Y25": "8 F at 2.26 to 2.53, O152 2.27", "Y27": "8 F at 2.26 to 2.46, O146 2.47", "Y35": "8 F at 2.15 to 2.66, Sn145 3.77", "F127": "Y35 2.15, Y25 2.31", "Sn145": "O160 2.19, O146 2.20, O166 2.21, Y35 3.77", "O146": "C147 1.33, Sn145 2.20, Y27 2.47", "O152": "C150 1.24, Y25 2.27"}, "bader_charges_e": {"Y25": 2.44, "Y27": 2.42, "Y35": 2.41, "F127": -0.81, "Sn145": 1.51, "O146": -1.28, "O152": -1.26}, "gap_eV": {"r²SCAN+rVV10": 3.48, "HSE06-D3(BJ)": 4.27}, "dipole_e_Å": 1.17, "other_bonds_since_the_reactants": "Y25–O152 and Y35–Sn145 formed"}, {"state": "intermediate 2", "is": "a minimum", "energy_eV": -1.46, "lengths_Å": {"O146–Y27": 2.47, "Sn145–F127": 2.59, "Sn145–O146": 2.2, "Sn145–O152": 3.77, "F127–Y25": 2.31, "F127–Y35": 2.15}, "other_bonds_since_the_reactants": "Y25–O152 and Y35–Sn145 formed"}, {"state": "saddle 2", "is": "a saddle", "energy_eV": -1.03, "lengths_Å": {"O146–Y27": 2.31, "Sn145–F127": 2.21, "Sn145–O146": 2.9, "Sn145–O152": 4.17, "F127–Y25": 3.1, "F127–Y35": 2.15}, "angles_deg": {"Sn145–O146–Y27": 126, "O146–Sn145–F127": 63, "O152–Sn145–F127": 37, "Y25–F127–Sn145": 155, "Y35–F127–Sn145": 114}, "imaginary_wavenumber_per_cm": 65, "stiff_vibrations_per_cm": [1400, 1573], "bonded_neighbours_Å": {"Y25": "O152 2.16, F132 2.28, F92 2.30, F117 2.31, F94 2.31, F95 2.35, F99 2.39, F115 2.47", "Y27": "8 F at 2.27 to 2.53, O146 2.31", "Y35": "8 F at 2.15 to 2.51", "F127": "Y35 2.15, Sn145 2.21", "Sn145": "F127 2.21, F122 2.44, O166 2.21, O160 2.22", "O146": "C147 1.28, Y27 2.31", "O152": "C150 1.26, Y25 2.16"}, "bader_charges_e": {"Y25": 2.42, "Y27": 2.42, "Y35": 2.41, "F127": -0.79, "Sn145": 1.53, "O146": -1.28, "O152": -1.28}, "gap_eV": {"r²SCAN+rVV10": 3.06, "HSE06-D3(BJ)": 3.84}, "dipole_e_Å": 1.08, "other_bonds_since_the_reactants": "F122–Sn145 formed"}, {"state": "the path's end", "is": "a minimum", "energy_eV": -1.5, "lengths_Å": {"O146–Y27": 2.21, "Sn145–F127": 2.09, "Sn145–O146": 4.26, "Sn145–O152": 4.88, "F127–Y25": 4.1, "F127–Y35": 2.2}, "stiff_vibrations_per_cm": [1434, 1582], "bonded_neighbours_Å": {"Y25": "O152 2.15, F117 2.27, F94 2.28, F92 2.29, F132 2.30, F99 2.34, F95 2.36, F115 2.46", "Y27": "O146 2.21, 8 F at 2.27 to 2.58", "Y35": "8 F at 2.20 to 2.39", "F127": "Sn145 2.09, Y35 2.20", "Sn145": "F127 2.09, F122 2.27, O160 2.16, O166 2.22", "O146": "C147 1.26, Y27 2.21", "O152": "C150 1.27, Y25 2.15"}, "bader_charges_e": {"Y25": 2.41, "Y27": 2.42, "Y35": 2.42, "F127": -0.77, "Sn145": 1.5, "O146": -1.26, "O152": -1.28}, "gap_eV": {"r²SCAN+rVV10": 2.9, "HSE06-D3(BJ)": 3.69}, "dipole_e_Å": 1.06, "other_bonds_since_the_reactants": "Y8–O166, Y25–O152 and F122–Sn145 formed"}, {"state": "the surface after the step", "is": "a minimum", "lengths_Å": {"O146–Y27": 2.21}, "stiff_vibrations_per_cm": [1360, 1628], "bonded_neighbours_Å": {"Y25": "F132 2.23, F117 2.24, F92 2.25, F95 2.26, F99 2.30, F94 2.35, F115 2.52, O152 2.38", "Y27": "O146 2.21, 8 F at 2.27 to 2.47", "Y35": "F122 2.22, F92 2.24, F76 2.25, F53 2.27, F120 2.29, F115 2.42, F57 2.44, O152 2.36", "O146": "C147 1.24, Y27 2.21", "O152": "C150 1.31, Y35 2.36, Y25 2.38"}, "bader_charges_e": {"Y25": 2.42, "Y27": 2.43, "Y35": 2.41, "O146": -1.26, "O152": -1.31}, "gap_eV": {"r²SCAN+rVV10": 3.78, "HSE06-D3(BJ)": 4.69}, "band_edges_from_the_vacuum_eV": {"r²SCAN+rVV10": {"highest_filled": -6.35, "lowest_empty": -2.57}, "HSE06-D3(BJ)": {"highest_filled": -6.9, "lowest_empty": -2.21}}, "dipole_e_Å": 0.62, "other_bonds_since_the_reactants": "Y25–O152 and Y35–O152 formed"}, {"state": "the leaving gas", "is": "a molecule of SnC₅H₇O₂F", "lengths_Å": {"Sn145–F127": 1.96}, "bonded_neighbours_Å": {"F127": "Sn145 1.96", "Sn145": "F127 1.96, O160 2.13, O166 2.13"}, "bader_charges_e": {"F127": -0.76, "Sn145": 1.44}, "homo_lumo_gap_eV": {"r²SCAN+rVV10": 3.84, "HSE06-D3(BJ)": 4.66}}]}, "structures": {"about": "Positions in Å of the reacting groups and the atoms that hold them, with the vacuum along +z. The minima and saddles are r²SCAN+rVV10's. The slab is periodic in its plane, so two bonded atoms may be printed a cell apart.", "the path's start": "Y8 13.34 8.74 14.31; Y25 13.36 2.37 14.09; Y27 10.50 5.59 14.29; Y35 14.91 5.57 14.04; F122 14.81 7.39 15.31; F127 13.66 4.19 15.32; Sn145 13.27 5.77 17.35; O146 11.21 5.44 16.65; C147 10.33 4.99 17.52; C148 9.08 5.79 17.68; C149 10.53 3.86 18.27; C150 11.75 3.12 18.30; C151 11.72 1.69 18.74; O152 12.86 3.61 17.97; H153 8.34 5.26 18.28; H154 8.65 6.08 16.73; H155 9.36 6.72 18.19; H156 9.69 3.47 18.84; H157 11.43 1.09 17.87; H158 10.97 1.52 19.51; H159 12.70 1.37 19.07; O160 12.38 6.21 19.24; C161 11.77 7.25 19.67; C162 11.23 7.09 21.06; C163 11.56 8.44 19.00; C164 11.93 8.86 17.69; C165 11.48 10.25 17.34; O166 12.56 8.18 16.83; H167 10.52 6.27 21.07; H168 10.75 7.99 21.44; H169 12.05 6.81 21.73; H170 11.03 9.19 19.57; H171 10.54 10.17 16.78; H172 12.22 10.75 16.72; H173 11.29 10.85 18.23", "saddle 1": "Y8 13.36 8.73 14.20; Y25 13.33 2.39 14.18; Y27 10.50 5.58 14.28; Y35 14.93 5.57 14.01; F122 14.71 7.33 15.33; F127 13.63 4.33 15.25; Sn145 13.20 5.48 17.45; O146 11.16 5.24 16.63; C147 10.28 4.66 17.44; C148 9.07 5.47 17.77; C149 10.45 3.40 17.97; C150 11.58 2.57 17.73; C151 11.51 1.13 18.14; O152 12.64 2.99 17.21; H153 8.26 4.85 18.15; H154 8.73 6.04 16.91; H155 9.35 6.20 18.53; H156 9.63 3.00 18.55; H157 12.23 0.54 17.57; H158 10.50 0.72 18.01; H159 11.77 1.06 19.20; O160 12.21 5.64 19.36; C161 11.60 6.64 19.88; C162 11.04 6.37 21.25; C163 11.43 7.89 19.30; C164 11.87 8.34 18.04; C165 11.51 9.73 17.63; O166 12.54 7.66 17.20; H167 10.33 5.55 21.18; H168 10.54 7.24 21.68; H169 11.84 6.04 21.91; H170 10.88 8.62 19.89; H171 10.79 9.68 16.81; H172 12.39 10.24 17.25; H173 11.06 10.30 18.44", "saddle 2": "Y8 13.34 8.77 14.20; Y25 13.33 2.28 14.24; Y27 10.55 5.56 14.29; Y35 14.94 5.60 14.00; F122 14.75 7.41 15.39; F127 14.12 4.82 15.82; Sn145 13.90 6.34 17.41; O146 11.47 5.15 16.37; C147 10.84 4.61 17.35; C148 9.72 5.39 17.97; C149 11.12 3.34 17.87; C150 11.97 2.37 17.32; C151 12.05 1.02 17.98; O152 12.65 2.53 16.27; H153 8.79 5.10 17.46; H154 9.87 6.46 17.80; H155 9.60 5.18 19.03; H156 10.56 3.05 18.75; H157 13.06 0.63 17.88; H158 11.38 0.35 17.46; H159 11.76 1.05 19.03; O160 12.47 6.09 19.09; C161 11.86 7.05 19.64; C162 11.33 6.78 21.02; C163 11.66 8.32 19.08; C164 11.98 8.76 17.79; C165 11.48 10.10 17.39; O166 12.68 8.11 16.90; H167 10.93 5.77 21.06; H168 10.58 7.50 21.33; H169 12.17 6.82 21.72; H170 11.10 9.02 19.68; H171 10.69 9.96 16.65; H172 12.27 10.67 16.92; H173 11.06 10.64 18.23", "the path's end": "Y8 13.39 8.81 14.17; Y25 13.33 2.23 14.17; Y27 10.58 5.56 14.28; Y35 14.94 5.59 14.06; F122 15.13 7.68 15.21; F127 14.89 5.39 16.25; Sn145 15.10 7.12 17.41; O146 11.48 5.18 16.26; C147 11.07 4.70 17.36; C148 9.94 5.42 18.05; C149 11.57 3.52 17.94; C150 12.47 2.66 17.31; C151 12.81 1.35 17.96; O152 13.00 2.89 16.18; H153 9.01 5.10 17.56; H154 10.03 6.49 17.90; H155 9.87 5.18 19.11; H156 11.16 3.22 18.89; H157 13.89 1.19 17.91; H158 12.35 0.54 17.38; H159 12.46 1.28 18.99; O160 13.76 6.08 18.74; C161 12.85 6.69 19.38; C162 12.39 6.01 20.64; C163 12.28 7.91 19.00; C164 12.41 8.53 17.76; C165 11.54 9.69 17.44; O166 13.23 8.15 16.83; H167 12.18 4.96 20.41; H168 11.51 6.48 21.07; H169 13.20 6.02 21.36; H170 11.54 8.33 19.67; H171 10.86 9.41 16.64; H172 12.16 10.51 17.06; H173 10.97 10.02 18.30", "the deeper bound state": "Y8 13.34 8.70 14.21; Y11 9.00 8.79 14.07; Y25 13.37 2.39 14.11; Y27 10.53 5.52 14.24; Y35 14.87 5.55 14.09; F53 14.66 7.45 12.81; F57 12.62 6.51 14.14; F61 10.35 7.42 12.96; F67 8.22 6.51 14.12; F76 16.97 6.49 14.13; F92 13.56 4.23 12.81; F94 12.58 0.13 14.15; F95 11.27 3.25 14.16; F99 12.50 2.13 11.97; F101 11.38 5.33 12.00; F102 9.24 4.22 12.80; F115 15.69 3.30 14.09; F117 14.64 1.06 12.80; F120 15.71 5.33 11.96; F121 13.60 10.71 15.42; F122 14.75 7.33 15.36; F124 12.50 8.56 16.30; F127 13.77 4.13 15.38; F128 9.09 4.14 15.34; F132 14.58 1.01 15.38; Sn145 12.74 10.16 17.60; O146 14.80 9.66 17.62; C147 15.35 8.59 18.07; C148 16.75 8.35 17.61; C149 14.74 7.66 18.91; C150 13.46 7.77 19.45; C151 12.99 6.77 20.47; O152 12.61 8.69 19.17; H153 17.37 7.90 18.39; H154 17.21 9.28 17.27; H155 16.71 7.64 16.79; H156 15.34 6.81 19.21; H157 12.94 7.27 21.44; H158 13.65 5.91 20.55; H159 11.98 6.45 20.22; O160 9.93 7.41 15.70; C161 9.66 7.35 16.96; C162 8.77 8.42 17.50; C163 10.12 6.36 17.81; C164 10.98 5.30 17.42; C165 11.42 4.28 18.43; O166 11.40 5.15 16.25; H167 9.18 9.41 17.28; H168 8.61 8.33 18.57; H169 7.79 8.37 17.00; H170 9.81 6.41 18.84; H171 11.03 4.45 19.43; H172 12.51 4.25 18.45; H173 11.09 3.30 18.07"}, "notes_on_the_results": {"doubts": ["Another proposed path, which might be lower, came to nothing in DFT. The path has a hump, at which no saddle was found.", "This path leaves the surface 0.20 eV above its lowest form, so its reaction energy, and any rise to its products, overstate what the exchange has to cost."]}, "run_times": ["search for a molecule's low forms with the learned potential OrbMol-v2, 2 runs (16 to 29 atoms): 108 to 932 s each on 8 vCPUs (AMD EPYC).", "search for the step's paths with the learned potential PET-MAD and D3(BJ), 2 runs (173 atoms): 8,952 to 11,773 s each on 16 vCPUs (Intel Xeon).", "r²SCAN+rVV10 relaxation, with the learned potential PET-MAD choosing the steps, 16 runs (144 to 173 atoms): 48 to 416 s each on 16 vCPUs (AMD EPYC, AMD EPYC 9755, Intel Xeon, Intel Xeon 6975P-C).", "r²SCAN+rVV10 single point, with a search for lower electronic states, 22 runs (144 to 173 atoms): 118 to 638 s each on 16 vCPUs (AMD EPYC, AMD EPYC 9755, Intel Xeon, Intel Xeon 6975P-C, Intel Xeon Platinum 8488C).", "r²SCAN+rVV10 relaxation of a molecule in the DFT code, with the learned potential PET-MAD choosing the steps, 2 runs (29 atoms): 73 to 370 s each on 16 vCPUs (AMD EPYC).", "r²SCAN+rVV10 single point of a molecule in the DFT code, with a search for lower electronic states, 2 runs (29 atoms): 47 s each on 16 vCPUs (AMD EPYC).", "r²SCAN+rVV10 search for saddles and their ends in the DFT code, with the learned potential PET-MAD choosing the steps, 2 runs (173 atoms): 6,791 to 17,976 s each on 16 vCPUs (AMD EPYC).", "search for the lowest product with the learned potential PET-MAD and D3(BJ) (173 atoms): 831 s on 16 vCPUs (Intel Xeon).", "r²SCAN+rVV10 relaxation of a molecule in the DFT code, with the learned potential PET-MAD choosing the steps, 3 runs (16 atoms): 56 to 88 s each on 8 vCPUs (AMD EPYC, Intel Xeon, Intel Xeon 6975P-C).", "r²SCAN+rVV10 single point of a molecule in the DFT code, with a search for lower electronic states, 4 runs (16 atoms): 53 to 96 s each on 8 vCPUs (AMD EPYC, Intel Xeon).", "rev-vdW-DF2 single point of a molecule in the DFT code, with a search for lower electronic states, 2 runs (29 atoms): 32 to 41 s each on 16 vCPUs (AMD EPYC).", "RPBE single point of a molecule in the DFT code, with a search for lower electronic states, 2 runs (29 atoms): 17 to 22 s each on 16 vCPUs (AMD EPYC, Intel Xeon).", "HSE06-D3(BJ) single point of a molecule in the DFT code, with a search for lower electronic states, 4 runs (16 to 29 atoms): 10 to 19 s each on one H200.", "ωB97M-V single point of a molecule in the DFT code, with a search for lower electronic states, 2 runs (16 to 29 atoms): 19 to 26 s each on one H100.", "rev-vdW-DF2 single point of a molecule in the DFT code, with a search for lower electronic states, 2 runs (16 atoms): 34 to 44 s each on 8 vCPUs (AMD EPYC).", "RPBE single point of a molecule in the DFT code, with a search for lower electronic states, 2 runs (16 atoms): 20 to 27 s each on 8 vCPUs (AMD EPYC).", "rev-vdW-DF2 single point, with a search for lower electronic states, 6 runs (144 to 173 atoms): 56 to 163 s each on 16 vCPUs (AMD EPYC, Intel Xeon, Intel Xeon 6975P-C).", "RPBE single point, with a search for lower electronic states, 6 runs (144 to 173 atoms): 44 to 118 s each on 16 vCPUs (AMD EPYC, Intel Xeon).", "HSE06-D3(BJ) single point, with a search for lower electronic states, 2 runs (144 to 157 atoms): 22 to 25 s each on one H200.", "ωB97M-V single point, with a search for lower electronic states, 2 runs (144 to 157 atoms): 54 to 77 s each on one H200.", "HSE06-D3(BJ) single point, with a search for lower electronic states, 4 runs (157 to 173 atoms): 23 to 27 s each on one H100.", "ωB97M-V single point, with a search for lower electronic states, 4 runs (157 to 173 atoms): 77 to 87 s each on one H100.", "r²SCAN+rVV10 force constants by finite differences in the DFT code, 11 runs (29 to 173 atoms): 278 to 1,529 s each on 16 vCPUs (AMD EPYC, Intel Xeon, Intel Xeon 6975P-C).", "r²SCAN+rVV10 force constants by finite differences in the DFT code (16 atoms): 155 s on 8 vCPUs (AMD EPYC).", "rev-vdW-DF2 single points on 6 structures in the DFT code, with a search for lower electronic states (173 atoms): 602 s on 16 vCPUs (AMD EPYC).", "RPBE single points on 6 structures in the DFT code, with a search for lower electronic states (173 atoms): 540 s on 16 vCPUs (Intel Xeon 6975P-C).", "HSE06-D3(BJ) single points on 6 structures in the DFT code, with a search for lower electronic states (173 atoms): 155 s on one H100.", "ωB97M-V single points on 6 structures in the DFT code, with a search for lower electronic states (173 atoms): 476 s on one H100.", "search for bound states with the learned potential PET-MAD and D3(BJ) (173 atoms): 715 s on 16 vCPUs (AMD EPYC).", "search for low forms with the learned potential PET-MAD and D3(BJ) (157 atoms): 2,102 s on 16 vCPUs (AMD EPYC).", "r²SCAN+rVV10 relaxation of a molecule in the DFT code, with the learned potential OrbMol-v2 choosing the steps, 2 runs (16 to 29 atoms): 28 to 823 s each on 16 vCPUs (AMD EPYC).", "ωB97M-V single point of a molecule in the DFT code, with a search for lower electronic states, 2 runs (16 to 29 atoms): 23 to 29 s each on one H200."]}